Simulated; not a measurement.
{"formula": "K2SbF5", "space_group": "Cmcm", "property": "elastic stiffness", "method": {"name": "r²SCAN, from the stresses under small strains with the atoms relaxed, at 0 K", "program": "dft", "known_error": "In our tests of r²SCAN on semiconductors and insulators without moments, the bulk modulus was typically 6% from the measured one (167 crystals), and the shear modulus 4%, mostly too high (57)."}, "notes": ["The values leave out spin–orbit coupling.", "The remaining notes are on the crystal's structure and ground state.", "The gap of a halide in r²SCAN is typically 25 to 35% too narrow, by our tests."], "caution": "Some of these results are doubtful; see the notes after them.", "structure": {"cell": {"a": 6.225, "b": 13.275, "c": 6.55}, "sites": [["K", "4c", 0, 0.0612, 0.25], ["K", "4c", 0, 0.7441, 0.25], ["Sb", "4c", 0, 0.411, 0.25], ["F", "4c", 0, 0.2635, 0.25], ["F", "16h", 0.238, 0.381, 0.0337]], "relaxed_in": "r²SCAN", "starting_structure": "a measured one from the Crystallography Open Database"}, "values": {"bulk_modulus_GPa": null, "shear_modulus_GPa": null, "young_modulus_GPa": null, "poisson_ratio": null, "elastically_stable": null, "elastic_constants_GPa": null, "density_g_per_cm3": 3.62}, "ground_state": {"method": "r²SCAN", "program": "dft", "energy_above_hull_meV_per_atom": 0, "magnetic_order": "none"}, "notes_on_the_results": {"notes": ["A strain of about 1% moves atoms by up to 0.20 Å, too far for the stresses to be taken as linear in it, so there are no reliable elastic constants. The crystal is very soft along that motion, or unstable. Atoms of the site F1, counting that element's sites in the structure's order, move furthest, one of them roughly along a, under the strain ε₃ = +1%, ε₆ = −1.5% (x along a and y in the plane of a and b).", "A linear fit to the stresses all the same gives, in GPa, C₁₁ = 57.8, C₁₂ = 8.7, C₁₃ = 28.0, C₂₂ = 26.2, C₂₃ = 11.4, C₃₃ = 56.6, C₄₄ = 6.3, C₅₅ = 29.0, C₆₆ = 0.5 (atoms relaxed under strains of about 1%, x along a and y in the plane of a and b). Hill's mean of those gives a bulk modulus of 23.5 GPa and a shear modulus of 7.8 GPa. These numbers may be far off, and don't count as results."]}, "run_times": {"this_property": ["r²SCAN relaxation in a fixed cell for the elastic constants, 6 runs (16 atoms, 96 k-points): from 16 s (4 steps) to 22 s (8 steps) on 16 vCPUs (AMD EPYC), summing to 1.9 min."]}}